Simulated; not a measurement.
{"material": "amorphous Ge₃₅Se₃₅Te₃₀", "family": "selector and phase-change alloys", "design": {"base": "Ge", "second": "Te", "second_percent": 30, "third": "Se", "third_percent": 35, "fourth": null, "fourth_percent": 0}, "nominal_atomic_percent": {"Ge": 35.0, "Se": 35.0, "Te": 30.0}, "method": "One cell of this glass, which learned potentials quenched from the melt and DFT then relaxed. One cell's values scatter about the glass's. The melts were cooled under a load, which was chosen to bring six trial glasses near their measured densities. So fast a quench leaves more disorder than a real glass has, and the composition may really crystallise or unmix. VASP then calculated the cells in r²SCAN+rVV10 at one k-point, without spin. A cell counts as relaxed if no force is over 0.15 eV/Å. A learned potential proposes how the ions follow a strain or a field, and directions in which it slides are pinned. That can leave one cell's modulus a fifth too high. The moduli are Voigt's averages, an upper bound. Neighbours are counted within 0.4 Å of the sum of their covalent radii but not across four-membered rings, and their means are over the atoms. The mean bond length averages each kind of bond's median. The formation energy is from the elements' crystals and molecules, whose runs had their own cutoff and k-meshes, with no correction. The electrons' responses are plain r²SCAN's. The spectrum is of independent electrons on a finer mesh, with the empty bands raised by HSE06's shift. Tauc's line is fitted where α is 100,000 to 400,000 per cm. The index is at 1550 nm, from that spectrum alone. The index leaves out the defects' absorption, below the Tauc gap or under 0.25 eV in r²SCAN. A nearly gapless cell's index can be a fifth from the others'.", "check_against_measurements": {"summary": "Against measurements on chalcogenide films and glasses, this method's mean error, and its root-mean-square error in a change, were: density 3% low and 4% (32 cases, and 1 with no value); Young's modulus 14% low and 20% (32 cases); index 7% high and 11% (18 cases); dielectric constant κ 4% high and 24% (8 cases, and 2 with no value); Tauc gap 22% low and 29% (27 cases). Over amorphous materials of all sorts, they were 1% high and 2% for 50 bond lengths, and 1% high and 13% for 53 coordination numbers. Between like materials the Tauc gap did no better than predicting no change. There were too few cases to judge dielectric constant κ. No formation energy or thermal conductivity was compared.", "properties": {"density": {"bar": "met", "least_change_taken_as_resolved": "10%"}, "Young's modulus": {"bar": "missed, with an error in a change of 20%, against a bar of 13% and 44% for predicting no change", "least_change_taken_as_resolved": "22%"}, "refractive index": {"bar": "missed, with an error in a change of 11%, against a bar of 3.5% and 22% for predicting no change", "least_change_taken_as_resolved": "13%"}, "mean bond length": {"bar": "missed, with an error in a change of 2.7% among films, against a bar of 2% and 22% for predicting no change", "least_change_taken_as_resolved": "4%"}, "mean coordination number": {"bar": "missed, with an error in a change of 13% (15% among films), against a bar of 10% and 69% for predicting no change", "least_change_taken_as_resolved": "17%"}}, "failed": {"Tauc gap, between like materials": "an error in a change of 29%, against a bar of 9% and 24% for predicting no change"}}, "atoms_in_the_cell": {"Ge": 35, "Se": 35, "Te": 30}, "density_g_per_cm3": 4.933, "youngs_modulus_gpa": 21.869, "mean_coordination": 2.72, "mean_bond_length_angstrom": 2.522, "formation_energy_ev_per_atom": -0.075, "static_dielectric_constant": 16.712, "refractive_index": 3.466, "tauc_gap_ev": 0.745, "bulk_modulus_gpa": 16.615, "shear_modulus_gpa": 8.538, "electronic_dielectric_constant": 10.653, "hse06_gap_between_levels_at_gamma_ev": 0.982, "failures": [], "structure_from_the_learned_potential": {"cubic_cell_side_angstrom": 14.615, "positions_angstrom": {"Ge": [[8.994, 9.277, 5.635], [11.666, 4.543, 5.385], [14.38, 13.139, 9.108], [11.704, 11.809, 0.527], [2.506, 9.728, 9.344], [1.423, 13.492, 5.121], [7.722, 1.323, 0.475], [9.085, 12.985, 13.515], [4.099, 13.926, 8.822], [9.469, 14.152, 2.709], [5.266, 9.015, 0.021], [4.066, 14.077, 2.621], [8.696, 8.446, 13.759], [11.786, 4.349, 2.297], [5.147, 2.87, 0.736], [2.499, 9.62, 13.431], [2.443, 4.054, 10.645], [10.843, 10.6, 7.84], [7.312, 12.432, 8.817], [4.316, 5.95, 7.72], [5.942, 14.197, 5.539], [5.477, 8.503, 3.601], [6.1, 0.5, 11.603], [8.987, 6.376, 3.63], [0.089, 9.122, 8.616], [7.564, 1.67, 8.653], [13.101, 1.314, 6.82], [0.023, 7.22, 11.878], [12.89, 1.109, 4.376], [8.714, 9.872, 10.706], [5.242, 4.448, 4.251], [14.119, 13.439, 2.188], [13.64, 9.683, 14.394], [1.566, 7.299, 5.62], [3.13, 10.429, 4.251]], "Se": [[9.462, 12.014, 1.313], [11.667, 10.367, 13.265], [9.447, 5.353, 5.778], [10.031, 1.083, 0.769], [2.247, 8.124, 11.503], [3.058, 8.342, 0.739], [13.046, 10.433, 1.984], [4.531, 10.732, 13.114], [9.876, 8.569, 3.54], [5.466, 12.853, 10.606], [2.233, 11.578, 6.31], [6.655, 9.053, 5.714], [5.399, 12.475, 7.111], [6.571, 9.844, 1.79], [9.726, 5.283, 1.624], [14.374, 7.19, 7.201], [6.846, 13.896, 14.103], [9.508, 11.571, 6.124], [0.695, 11.111, 13.535], [6.423, 7.369, 13.455], [5.239, 1.623, 8.928], [12.914, 5.802, 3.8], [12.832, 13.821, 0.081], [7.075, 9.935, 9.04], [10.483, 11.377, 10.036], [6.619, 2.108, 2.479], [7.888, 10.797, 12.794], [6.886, 3.033, 13.673], [14.173, 7.4, 14.241], [3.557, 8.012, 6.695], [10.359, 8.323, 7.399], [11.011, 2.626, 3.955], [9.367, 7.748, 11.392], [6.069, 4.96, 6.464], [6.666, 6.242, 2.981]], "Te": [[2.425, 4.175, 8.033], [11.861, 13.401, 3.947], [0.079, 4.621, 11.681], [8.113, 0.869, 6.198], [11.689, 4.857, 13.27], [2.602, 1.492, 11.293], [13.369, 3.884, 7.235], [0.854, 0.378, 7.52], [0.958, 8.889, 3.73], [2.324, 4.86, 4.725], [5.355, 6.938, 9.9], [13.236, 3.352, 0.418], [0.243, 1.5, 2.797], [6.286, 12.863, 3.319], [3.506, 0.831, 0.473], [3.609, 0.79, 4.901], [4.03, 5.261, 0.67], [13.442, 11.196, 7.348], [0.291, 0.764, 12.596], [2.345, 12.171, 2.271], [11.194, 0.03, 7.933], [8.695, 0.324, 10.605], [4.822, 4.723, 11.409], [10.718, 3.862, 9.775], [1.734, 4.767, 2.006], [12.91, 8.49, 10.442], [12.895, 0.183, 10.53], [8.131, 4.197, 9.112], [10.441, 2.544, 12.175], [1.823, 12.157, 10.321]]}}, "structure_relaxed_by_dft": {"cubic_cell_side_angstrom": 14.541, "positions_angstrom": {"Ge": [[8.898, 9.167, 5.573], [11.586, 4.588, 5.327], [14.337, 13.088, 9.091], [11.609, 11.646, 0.68], [2.491, 9.733, 9.148], [1.404, 13.385, 5.059], [7.829, 1.464, 0.486], [9.132, 12.915, 13.418], [4.027, 14.023, 8.852], [9.282, 14.119, 2.639], [5.128, 9.023, 14.496], [4.126, 14.012, 2.615], [8.573, 8.465, 13.756], [11.822, 4.393, 2.233], [5.176, 2.903, 0.767], [2.388, 9.588, 13.21], [2.542, 4.047, 10.69], [10.735, 10.527, 7.811], [7.253, 12.443, 8.824], [4.338, 5.924, 7.713], [5.928, 14.146, 5.633], [5.376, 8.292, 3.511], [6.176, 0.619, 11.718], [8.975, 6.337, 3.503], [0.063, 9.091, 8.523], [7.553, 1.741, 8.558], [12.958, 1.238, 6.738], [0.024, 7.147, 11.78], [12.752, 1.083, 4.283], [8.62, 9.839, 10.675], [5.168, 4.375, 4.215], [14.072, 13.185, 2.479], [13.528, 9.565, 14.362], [1.566, 7.242, 5.562], [3.16, 10.401, 4.213]], "Se": [[9.327, 11.919, 1.306], [11.517, 10.249, 13.293], [9.365, 5.368, 5.694], [10.122, 1.089, 0.737], [2.241, 8.046, 11.293], [2.909, 8.312, 0.59], [12.922, 10.185, 2.072], [4.405, 10.743, 12.96], [9.811, 8.556, 3.459], [5.451, 12.982, 10.645], [2.181, 11.472, 6.283], [6.574, 8.872, 5.628], [5.306, 12.439, 7.19], [6.421, 9.787, 1.757], [9.803, 5.336, 1.471], [14.248, 7.185, 7.082], [6.906, 13.964, 13.998], [9.361, 11.464, 6.099], [0.544, 11.035, 13.361], [6.318, 7.409, 13.299], [5.212, 1.714, 8.531], [12.891, 5.857, 3.789], [12.868, 13.597, 0.315], [6.952, 9.94, 9.049], [10.382, 11.347, 10.004], [6.636, 2.077, 2.516], [7.8, 10.82, 12.737], [6.977, 3.224, 13.696], [14.153, 7.31, 14.169], [3.523, 7.972, 6.702], [10.257, 8.24, 7.375], [10.944, 2.697, 3.875], [9.318, 7.735, 11.398], [6.04, 4.891, 6.401], [6.684, 6.135, 2.819]], "Te": [[2.364, 4.281, 8.075], [11.512, 13.366, 4.062], [0.131, 4.539, 11.657], [8.224, 0.72, 6.223], [11.713, 4.865, 13.169], [2.739, 1.474, 11.348], [13.187, 3.818, 7.188], [0.844, 0.402, 7.44], [0.996, 8.815, 3.667], [2.263, 4.765, 4.745], [5.398, 6.91, 9.881], [13.225, 3.308, 0.385], [0.257, 1.371, 2.744], [6.189, 12.64, 3.525], [3.617, 0.819, 0.391], [3.584, 0.784, 4.9], [3.998, 5.252, 0.71], [13.315, 11.201, 7.315], [0.414, 0.533, 12.564], [2.343, 12.158, 2.198], [11.135, 14.467, 7.963], [8.685, 0.426, 10.588], [5.064, 4.537, 11.186], [10.774, 3.712, 9.746], [1.665, 4.707, 2.001], [12.827, 8.439, 10.354], [12.915, 0.243, 10.533], [8.25, 4.251, 8.969], [10.277, 2.581, 12.219], [1.869, 12.12, 10.293]]}}, "run_times": ["melt and quench on a learned NEP in LAMMPS, and an anneal on PET-MAD-S 1.6, 6 runs (100 atoms): 678 to 720 s each on 4 vCPUs (Intel Xeon).", "r²SCAN+rVV10 relaxation in VASP, 6 runs (100 atoms): 374 to 1,259 s each on 16 vCPUs (AMD EPYC, Intel Xeon).", "r²SCAN response to a field in VASP, 4 runs (100 atoms): 1,137 to 2,491 s each on 16 vCPUs (AMD EPYC, Intel Xeon).", "r²SCAN+rVV10 force constants in VASP, 4 runs (100 atoms): 452 to 504 s each on 16 vCPUs (AMD EPYC, Intel Xeon).", "r²SCAN+rVV10 elastic constants in VASP, 6 runs (100 atoms): 682 to 1,099 s each on 16 vCPUs (AMD EPYC, Intel Xeon).", "HSE06 levels in VASP, 4 runs (100 atoms): 222 to 273 s each on 16 vCPUs (AMD EPYC).", "r²SCAN optical spectrum in VASP, 4 runs (100 atoms): 489 to 552 s each on 16 vCPUs (AMD EPYC)."]}